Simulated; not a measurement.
{"series": "Wet etching of Si(OSiH₃)₂(O⁻)–OSiH₃, with 3 further water molecules", "what_changes": "the etchant", "about": "These values are gathered from the members' own records, and the series may have further members that aren't given here. A pair of members is compared in the methods that have both. The methods disagree on it if two put it in opposite orders, each by more than any stated margin, and it's otherwise too close to tell if one is within that margin. Signs are counted likewise. A percentage is null where the mean size is within the margin. Agreement between methods doesn't show that they're right.", "quantities": [{"quantity": "the free-energy barrier at 25 °C, in kJ/mol, as the largest rise from the separate reactants, their complex or an intermediate", "methods_and_checks": ["Each cluster is a free molecule, whose name gives the bond that breaks after a dash, or as atoms 1 and 2 of its SMILES, and one step's rate isn't a film's etch rate. The functionals' values are def2-TZVPD single points by PySCF 2.15.1, in SMD water unless another continuum is named, on B3LYP-D4's structures, which a learned potential proposed, and with B3LYP-D4's vibrations. Any CCSD(T) is Psi4 1.11's DLPNO, with MP2's correction to the basis limit and ωB97M-V's solvation. The separate reactants are the cluster alone, and the etchant with its waters, each at 1 mol/L but for water, which is pure. Every method's barrier is along the path whose top is the lowest found by ωB97M-V, though it may start from a minimum beside that path, and every method's highest free energy is on that same path, which needn't be the lowest by the other methods. These calculations missed their check against measurements. ωB97M-V's barriers are 13 kJ/mol (17%) off on average for molecules in water, and order 49 of 53 clearly different pairs rightly, but its differences are about as far off as the measured ones are large. Against films' etch rates it's 27 kJ/mol (30%) off for Si, Ge and their compounds, and 44 (54%) too low for metals' oxides. It orders only 24 of 35 clear pairs of films rightly, and wrongly makes nitride faster than silica in dilute HF, and Ge slower than Si in H₂O₂.", {"for": ["OH⁻", "H₃O⁺ (hydrolysis)", "water, helped by H₃PO₄"], "about": "Water's own path also runs in such a bath, so a barrier above water's doesn't mean that this etchant slows the step."}, {"for": ["HF with H₃O⁺"], "about": "The etchant's parts start together, and the cost of bringing them together from a dilute bath is left out."}], "members": [{"member": "water", "note": "Associative. Its record lists a doubt.", "ωB97M-V": 68.5, "PBE0-D3(BJ)": 77.6, "r²SCAN-D4": 69.1, "LC-ωPBE-D3(BJ)": 74.7, "ωB97M-V in C-PCM": 66.2}, {"member": "OH⁻", "note": "Associative. Its record lists a doubt.", "ωB97M-V": 77.3, "PBE0-D3(BJ)": 81.1, "r²SCAN-D4": 70.9, "LC-ωPBE-D3(BJ)": 81.6, "ωB97M-V in C-PCM": 76.4}, {"member": "H₃O⁺ (hydrolysis)", "note": "Associative.", "ωB97M-V": 66.1, "PBE0-D3(BJ)": 67.8, "r²SCAN-D4": 59.2, "LC-ωPBE-D3(BJ)": 66.7, "ωB97M-V in C-PCM": 70.1}, {"member": "HF", "note": "Associative.", "ωB97M-V": 50.2, "PBE0-D3(BJ)": 55.1, "r²SCAN-D4": 48.6, "LC-ωPBE-D3(BJ)": 57.1, "ωB97M-V in C-PCM": 44.4}, {"member": "F⁻", "note": "Associative. Its record lists a doubt.", "ωB97M-V": 75.2, "PBE0-D3(BJ)": 80.6, "r²SCAN-D4": 68.1, "LC-ωPBE-D3(BJ)": 84.8, "ωB97M-V in C-PCM": 67.2}, {"member": "HF₂⁻", "note": "Associative. Its record lists a doubt.", "ωB97M-V": 52.6, "PBE0-D3(BJ)": 57.1, "r²SCAN-D4": 45.8, "LC-ωPBE-D3(BJ)": 61.7, "ωB97M-V in C-PCM": 50.1}, {"member": "HF with H₃O⁺", "note": "Associative. Its zero leaves out the coming together of HF and H₃O⁺ from a dilute bath, whose free energy is +21 kJ/mol by ωB97M-V at 1 mol/L, from three waters round each.", "ωB97M-V": 36.8, "PBE0-D3(BJ)": 48.1, "r²SCAN-D4": 38.2, "LC-ωPBE-D3(BJ)": 44.9, "ωB97M-V in C-PCM": 44.0}, {"member": "H₃PO₄", "note": "Associative.", "ωB97M-V": 53.5, "ωB97M-V in C-PCM": 50.0}, {"member": "water, helped by H₃PO₄", "note": "Associative.", "ωB97M-V": 54.3, "PBE0-D3(BJ)": 56.3, "r²SCAN-D4": 54.3, "LC-ωPBE-D3(BJ)": 54.5, "ωB97M-V in C-PCM": 53.1}]}, {"quantity": "the path's highest free energy above the separate reactants at 25 °C, in kJ/mol", "methods_and_checks": ["Each cluster is a free molecule, whose name gives the bond that breaks after a dash, or as atoms 1 and 2 of its SMILES, and one step's rate isn't a film's etch rate. The functionals' values are def2-TZVPD single points by PySCF 2.15.1, in SMD water unless another continuum is named, on B3LYP-D4's structures, which a learned potential proposed, and with B3LYP-D4's vibrations. Any CCSD(T) is Psi4 1.11's DLPNO, with MP2's correction to the basis limit and ωB97M-V's solvation. The separate reactants are the cluster alone, and the etchant with its waters, each at 1 mol/L but for water, which is pure. Every method's barrier is along the path whose top is the lowest found by ωB97M-V, though it may start from a minimum beside that path, and every method's highest free energy is on that same path, which needn't be the lowest by the other methods. These calculations missed their check against measurements. ωB97M-V's barriers are 13 kJ/mol (17%) off on average for molecules in water, and order 49 of 53 clearly different pairs rightly, but its differences are about as far off as the measured ones are large. Against films' etch rates it's 27 kJ/mol (30%) off for Si, Ge and their compounds, and 44 (54%) too low for metals' oxides. It orders only 24 of 35 clear pairs of films rightly, and wrongly makes nitride faster than silica in dilute HF, and Ge slower than Si in H₂O₂.", {"for": ["OH⁻", "H₃O⁺ (hydrolysis)", "water, helped by H₃PO₄"], "about": "Water's own path also runs in such a bath, so a barrier above water's doesn't mean that this etchant slows the step."}, {"for": ["HF with H₃O⁺"], "about": "The etchant's parts start together, and the cost of bringing them together from a dilute bath is left out."}], "members": [{"member": "water", "ωB97M-V": 49.4, "PBE0-D3(BJ)": 51.9, "r²SCAN-D4": 43.3, "LC-ωPBE-D3(BJ)": 51.3, "ωB97M-V in C-PCM": 40.2}, {"member": "OH⁻", "ωB97M-V": 77.3, "PBE0-D3(BJ)": 81.1, "r²SCAN-D4": 70.9, "LC-ωPBE-D3(BJ)": 81.6, "ωB97M-V in C-PCM": 76.4}, {"member": "H₃O⁺ (hydrolysis)", "ωB97M-V": 12.7, "PBE0-D3(BJ)": 10.6, "LC-ωPBE-D3(BJ)": 12.5, "ωB97M-V in C-PCM": -11.0}, {"member": "HF", "ωB97M-V": 18.5, "PBE0-D3(BJ)": 21.6, "r²SCAN-D4": 13.8, "LC-ωPBE-D3(BJ)": 22.3, "ωB97M-V in C-PCM": 2.6}, {"member": "F⁻", "ωB97M-V": 75.2, "PBE0-D3(BJ)": 80.6, "r²SCAN-D4": 68.1, "LC-ωPBE-D3(BJ)": 84.8, "ωB97M-V in C-PCM": 67.2}, {"member": "HF₂⁻", "ωB97M-V": 52.6, "PBE0-D3(BJ)": 57.1, "r²SCAN-D4": 42.4, "LC-ωPBE-D3(BJ)": 61.7, "ωB97M-V in C-PCM": 41.5}, {"member": "HF with H₃O⁺", "ωB97M-V": -35.1, "PBE0-D3(BJ)": -26.4, "r²SCAN-D4": -31.4, "LC-ωPBE-D3(BJ)": -28.6, "ωB97M-V in C-PCM": -58.4}, {"member": "H₃PO₄", "PBE0-D3(BJ)": 9.7, "r²SCAN-D4": 6.9, "LC-ωPBE-D3(BJ)": 6.9, "ωB97M-V in C-PCM": -10.6}, {"member": "water, helped by H₃PO₄", "ωB97M-V": 3.9, "r²SCAN-D4": 1.8, "LC-ωPBE-D3(BJ)": 3.1}]}, {"quantity": "the free energy of the whole reaction with the neutral reagent, between separate molecules with no explicit water at 25 °C, in kJ/mol", "methods_and_checks": ["Each cluster is a free molecule, whose name gives the bond that breaks after a dash, or as atoms 1 and 2 of its SMILES, and one step's rate isn't a film's etch rate. The functionals' values are def2-TZVPD single points by PySCF 2.15.1, in SMD water unless another continuum is named, on B3LYP-D4's structures, which a learned potential proposed, and with B3LYP-D4's vibrations. Any CCSD(T) is Psi4 1.11's DLPNO, with MP2's correction to the basis limit and ωB97M-V's solvation. The separate reactants are the cluster alone, and the etchant with its waters, each at 1 mol/L but for water, which is pure.", "Against eight measured equilibria, ωB97M-V's net reactions are 28 kJ/mol (109%) too favourable for the four in which HF replaces a borate's OH, and 6 (47%) off on average for the rest.", {"for": ["HF"], "about": "Against the NBS tables (Wagman et al., J. Phys. Chem. Ref. Data 11, Suppl. 2, 1982), ωB97M-V in SMD hydrates a lone HF 14 kJ/mol (43%) too weakly, and a water 4 kJ/mol (16%) too strongly, which by itself makes the side with HF too high."}], "members": [{"member": "water", "ωB97M-V": 8.6, "PBE0-D3(BJ)": 9.4, "r²SCAN-D4": 8.2, "LC-ωPBE-D3(BJ)": 11.1, "ωB97M-V in C-PCM": 9.8}, {"member": "HF", "ωB97M-V": -36.9, "PBE0-D3(BJ)": -34.9, "r²SCAN-D4": -39.2, "LC-ωPBE-D3(BJ)": -33.4, "CCSD(T)": -36.3, "ωB97M-V in C-PCM": -35.6}, {"member": "H₃PO₄", "note": "The form of O=P(O)(O)O[Si]([O-])(O[SiH3])O[SiH3] that is used has O(P) and OH(Si) in place of the named form's O(Si) and OH(P), since none was found that is clearly lower by ωB97M-V.", "ωB97M-V": -66.1, "PBE0-D3(BJ)": -65.7, "r²SCAN-D4": -63.3, "LC-ωPBE-D3(BJ)": -69.7, "CCSD(T)": -66.9, "ωB97M-V in C-PCM": -70.1}]}]}